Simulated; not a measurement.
{"step": "H2O2* → OOH* + H*", "covered_by": "Cl*, 6 in the cell, or 6.0 a nm²", "face": "Rh(111)", "about": "Part of a network of reactions for the thermal atomic layer deposition of Rh on itself. The slab was cut from the crystal at rev-vdW-DF2's lattice (a = 3.811 Å), and is 6.6 Å thick, with its lowest 50% of atoms held. In rev-vdW-DF2's tests of this slab with Cl, CO and an adatom, a finer k-mesh than the energies' moved an energy of adsorption by up to 0.01 eV (0.6%), a wider cell (where the site was the same) by 0.04 eV (2.1%), and more held layers by 0.06 eV (3.0%), where the percentages are of those energies' mean size. The clean slab has no moment in rev-vdW-DF2, but r²SCAN+rVV10 has a magnetic state that is 3 meV an atom lower, which isn't used.", "method": "Plane-wave PAW DFT in our DFT code. rev-vdW-DF2 made the structures and vibrations, from starts that learned potentials proposed, and r²SCAN+rVV10, optB88-vdW and RPBE are single points on those structures. optB88-vdW is close kin to rev-vdW-DF2, so their agreement shows little. RPBE has no dispersion, so it binds large fragments too weakly, to the slab and to each other. A star marks what is adsorbed. Energies are electronic, with no zero-point energy unless they say so. PET-MAD ran with D3 dispersion. The slab is Rh64, with its lowest 32 atoms held, in a cell of 1.01 nm² by 22.5 Å, with a dipole correction. Its k-mesh is 2×2 shifted for structures and 3×3 shifted for energies, which are extrapolated from a Gaussian smearing of 0.2 eV. Each energy had a search for lower electronic states. rev-vdW-DF2's also tested for a magnet, and the other methods have spin only where it found one. In a bond or a structure the slab's atoms are marked (s) and the layer's (l), and z is from the slab's highest atom under the layer alone. Atoms count as bonded within 1.22 times the sum of their covalent radii plus 0.1 Å, and hollows of different stacking aren't told apart. Wavenumbers are with the slab held still, so by the reduced mass the stretch of a bond to one of its atoms is too low, by up to about half where that atom is much the lighter. The layer is held still too, so the stretch of a heavy atom's bond to one of its light atoms can be several times too low. The layer's copies are spectators, and whatever the equation names is added to them. Every structure has that same count, which stay whole on the slab but are arranged anew, and its energy is taken against the layer alone, as its own search arranged it, which needn't be the lowest way. What is added can squeeze the spectators into the rest of a small cell, which can cost more than on a wide face at this coverage. Only a metal atom that is added, bare or in a complex, may bond to spectators, and not if one of its ligands is their like. Any other bond to one counts as another species, and so as another step. Whether such a layer would form, or last at a process's temperature, isn't tested here. Each reactant and product is at its lowest found, in a cell of its own with the whole layer.", "the_layer_alone_in_rev-vdW-DF2": {"copies_by_their_bonds": {"Cl to 3 Rh": 4, "Cl to 2 Rh": 2}}, "search": "The learned potential PET-MAD began 18 scans and 40 guesses with the bonds half made, tried tops in 64 further arrangements of the spectators, and refined the lowest. DFT tried 3 of its lowest paths, and a lower one may exist. Moves between sites, of the spectators too, are taken to be faster than the step.", "known_errors": ["Against 15 barriers of small molecules on Ru, Rh, Ir and NiAl, derived from measurements (three are those of functionals that match molecular beams, one of them RPBE), the mean absolute error was 0.41 eV (46% of the mean size) in rev-vdW-DF2, 0.50 (55%) in r²SCAN+rVV10, 0.35 (39%) in optB88-vdW and 0.16 (18%) in RPBE. On average rev-vdW-DF2 put the 7 from the gas 0.56 eV (77%) too low, the 5 splittings on the surface 0.29 eV (31%) too low and the 3 recombinations 0.28 eV (22%) too high. In rev-vdW-DF2, 29 differences between them of over 0.2 eV (0.87 on average) were 58% off, and 86% had the right sign. So rev-vdW-DF2 missed our pass mark (0.2 eV and 25%, with differences under 50% off and 85% right in sign). RPBE met it. Trends between faces are barely tested. No measured case had a halogen, a precursor or a large ligand, or was on Mo or a silicide.", "That check is of clean faces. Among spectators only two values were checked, water's binding among O on Ru and CO's barrier to burning among O on Rh (with 0.44 of a layer, against the measured 0.5), and the mean absolute error was 0.18 eV (20% of the mean size) in rev-vdW-DF2, 0.33 (37%) in r²SCAN+rVV10, 0.18 (21%) in optB88-vdW and 0.27 (30%) in RPBE. These are too few for a pass.", "A lower arrangement may exist. A fragment that is no step's reactant has seldom had such a start.", "Of 161 random states and tops on covered faces, a search twice as long from another seed found one lower by over 0.1 eV for 29 (18%), by 1.12 eV at most, and only a higher one for 25. It found one for 1 of the 2 that had none.", "In 14 random cases with no spin in the narrower cells, VASP's r²SCAN+rVV10 gave the saddles' heights over their two ends within 0.008 eV of this program's on average (1.0% of their mean size), and 0.04 eV at worst."], "outcome": "The top is a saddle that was converged on DFT's forces, with a negative curvature along its mode. DFT relaxations from its two sides gave the structures before and after it. Those could stop at 0.05 eV/Å, so either may be a shelf and no true minimum.", "top_above_the_reactants_eV": {"covered": {"rev-vdW-DF2": 0.71, "r²SCAN+rVV10": 0.8, "optB88-vdW": 0.77, "RPBE": 0.85, "range": "0.14 eV, 18% of their mean size (0.09 eV without RPBE)"}}, "top_above_the_free_molecule_eV": {"covered": {"rev-vdW-DF2": 0.06, "r²SCAN+rVV10": -0.05, "optB88-vdW": 0.04, "RPBE": 0.83, "range": "0.88 eV, 359% of their mean size (0.11 eV without RPBE)", "signs": "differ"}}, "top_above_the_products_eV": {"covered": {"rev-vdW-DF2": 0.35, "r²SCAN+rVV10": 0.41, "optB88-vdW": 0.38, "RPBE": 0.34, "range": "0.07 eV, 19% of their mean size (0.06 eV without RPBE)"}}, "reaction_energy_eV": {"covered": {"rev-vdW-DF2": 0.36, "r²SCAN+rVV10": 0.39, "optB88-vdW": 0.39, "RPBE": 0.51, "range": "0.15 eV, 36% of their mean size (0.03 eV without RPBE)", "signs": "agree"}, "clean": {"rev-vdW-DF2": -0.26, "r²SCAN+rVV10": -0.25, "optB88-vdW": -0.24, "RPBE": -0.1}}, "rates": {"about": "By transition-state theory, at kT/h over the highest in free energy of the top and the two sides, with no tunnelling, diffusion or count of equivalent paths. Where two fragments meet, a constant is per site, and is to be multiplied by both coverages. The adsorbate's atoms vibrate harmonically on a rigid slab, with imaginary modes and those under 50 cm⁻¹ raised to that, which understates the entropy of what is loosely bound. They leave out the layer's own vibrations and the entropy of its arrangements.", "°C": [200, 300, 400], "forward": {"rev-vdW-DF2_zero_point_change_to_the_top_eV": -0.19, "rev-vdW-DF2_prefactor_over_the_top_at_300_°C_per_s": "1.8e+12", "log10_rate_constant_per_s": {"rev-vdW-DF2": [6.7, 7.7, 8.4], "r²SCAN+rVV10": [5.8, 6.9, 7.7], "optB88-vdW": [6.0, 7.1, 7.9], "RPBE": [5.2, 6.5, 7.4], "range": [1.5, 1.2, 1.0], "range_without_RPBE": [0.9, 0.8, 0.7]}}, "backward": {"rev-vdW-DF2_zero_point_change_to_the_top_eV": -0.06, "rev-vdW-DF2_prefactor_over_the_top_at_300_°C_per_s": "1.7e+13", "log10_rate_constant_per_s": {"rev-vdW-DF2": [10.0, 10.6, 11.1], "r²SCAN+rVV10": [9.4, 10.1, 10.7], "optB88-vdW": [9.7, 10.4, 10.9], "RPBE": [10.2, 10.8, 11.2], "range": [0.8, 0.7, 0.5], "range_without_RPBE": [0.6, 0.5, 0.4]}}, "from_the_gas": {"about": "Of an ideal gas that is trapped at every collision, and then either leaves or takes this step, on 15 sites a nm². It assumes a free way to where the path begins, which may be a ready hole in the layer, so the real chance may be orders of magnitude lower.", "collisions_per_site_and_s_at_10_Pa": [14000.0, 13000.0, 12000.0], "log10_chance_per_collision_if_the_way_in_is_free": {"rev-vdW-DF2": [-2.7, -2.7, -2.7], "r²SCAN+rVV10": [-1.6, -1.8, -2.0], "optB88-vdW": [-2.5, -2.6, -2.6], "RPBE": [-11.0, -9.6, -8.5], "range": [9.4, 7.8, 6.5], "range_without_RPBE": [1.1, 0.9, 0.7]}}}, "in_rev-vdW-DF2": {"apart": {"H2O2*": "O to 1 Rh", "H*": "H to 3 Rh", "OOH*": "O to 3 Rh"}, "along_the_path": {"before": {"eV_against_the_top_on_the_structures_mesh": -0.71, "parting_O3–H4_Å": 0.99, "bonded": "O to 1 Rh"}, "top": {"eV_against_the_top_on_the_structures_mesh": 0.0, "parting_O3–H4_Å": 1.51, "bonded": "O to 1 Rh; H to 1 Rh"}, "after": {"eV_against_the_top_on_the_structures_mesh": -0.33, "parting_O3–H4_Å": 2.36, "bonded": "O to 1 Rh; H to 2 Rh"}}, "at_the_top": {"bonds_to_the_slab_Å": {"O3–Rh(s)": [2.07], "H4–Rh(s)": [1.72]}, "own_bonds_Å": {"O1–H2": 0.99, "O1–O3": 1.45}, "bader_charge_e": -0.21, "bader_charges_e": {"O1": -0.53, "H2": 0.56, "O3": -0.4, "H4": 0.16}, "work_function_eV": {"the_layer_alone": 5.45, "with_it": 5.61}, "wavenumbers_cm-1": "509i 80 95 191 332 358 400 653 803 935 1320 3463", "to_the_nearest_spectators_Å": ["H2–Cl(l) 2.45", "H4–Cl(l) 2.77", "O3–Cl(l) 3.29"], "structure_Å": "O1 0.00 0.00 2.75; H2 -0.73 -0.66 2.76; O3 1.03 -0.74 2.07; H4 1.82 0.30 1.30; Rh(s) 0.75 -0.83 0.01; Rh(s) 2.14 1.48 0.09; Cl(l) -2.61 -2.04 2.01; Cl(l) 2.81 2.79 2.01; Cl(l) 0.77 -4.01 1.83"}}, "notes": ["The clean face's top is no saddle."], "doubts": ["The barrier to getting through the layer from the gas has no estimate here, and may be what limits this step.", "Some of these results are doubtful; see the notes after them."], "notes_on_the_results": {"doubts": ["In rev-vdW-DF2 2 of 5 starts of H2O2* didn't stay as they were. The lowest of those became 2 OH*, 1.69 eV below the given state, which may be short-lived.", "In rev-vdW-DF2 1 of 3 starts of H2O2* on the clean face didn't stay as they were. The lowest of those became 2 OH*, 2.79 eV below the given state, which may be short-lived.", "In rev-vdW-DF2 5 of 6 starts of OOH* didn't stay as they were. The lowest of those became OH* + O*, 2.04 eV below the given state, which may be short-lived.", "OOH* on the clean face has no bond to the surface, but a Bader charge of -0.66 e in rev-vdW-DF2. The energy of such a transfer of charge depends on the cell's area, and these functionals tend to overstate it.", "In rev-vdW-DF2 3 of 4 starts of OOH* on the clean face didn't stay as they were. The lowest of those became OH* + O*, 2.87 eV below the given state, which may be short-lived."]}, "run_times": ["a search for a fragment's layers with the learned potential PET-MAD (80 atoms): 1,320 s on 16 vCPUs (AMD EPYC).", "anneals by molecular dynamics, and relaxations with a learned potential, and not DFT (70 atoms): 82 s on one shared H100.", "relaxations with a learned potential, and not DFT (70 atoms): 1 s on one shared H100.", "rev-vdW-DF2 relaxation of a slab in our DFT code, 4 runs (70 atoms): 43 to 54 s each on 16 vCPUs (AMD EPYC).", "rev-vdW-DF2 single point on a slab in our DFT code, with a search for lower electronic states, 3 runs (70 to 74 atoms): 22 to 340 s each on 16 vCPUs (AMD EPYC).", "a search for a fragment's poses with the learned potential PET-MAD (68 atoms): 229 s on 16 vCPUs (AMD EPYC).", "a search for a step's saddles with the learned potential PET-MAD, 2 runs (68 to 74 atoms): 1,823 to 2,381 s each on 16 vCPUs (AMD EPYC, Intel Xeon).", "a search for a fragment's poses among spectators with the learned potential PET-MAD (74 atoms): 529 s on 16 vCPUs (Intel Xeon).", "rev-vdW-DF2 search for a saddle and its ends in our DFT code, with the learned potential PET-MAD choosing the steps (74 atoms): 3,900 s on 16 vCPUs (Intel Xeon).", "r²SCAN+rVV10 single point on a slab in our DFT code, with a search for lower electronic states, 2 runs (70 to 74 atoms): 106 to 349 s each on 16 vCPUs (AMD EPYC, Intel Xeon).", "optB88-vdW single point on a slab in our DFT code, with a search for lower electronic states, 2 runs (70 to 74 atoms): 40 to 51 s each on 16 vCPUs (AMD EPYC).", "RPBE single point on a slab in our DFT code, with a search for lower electronic states, 2 runs (70 to 74 atoms): 27 to 49 s each on 16 vCPUs (AMD EPYC, Intel Xeon).", "rev-vdW-DF2 force constants of an adsorbate by finite differences in our DFT code (74 atoms): 370 s on 16 vCPUs (Intel Xeon)."]}